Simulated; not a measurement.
{"formula": "TmAgTe2", "space_group": "P-42_1m", "property": "piezoelectric response", "method": {"name": "r²SCAN+rVV10, from the Berry phases and stresses of strained cells, the Born charges and the vibrations at Γ, at 0 K, with the response to a field in r²SCAN", "program": "our DFT code", "known_error": "In our tests of r²SCAN on three crystals like wurtzite, d₃₃ was 2 to 20% from the measured one, and a soft crystal's coefficients, or those whose electrons' and atoms' parts largely cancel, can be much further off; none of those tests used our PAW files with 4f in the core."}, "notes": ["The coefficients are the independent ones of one domain, in Voigt's notation, with x along a and y in the plane of a and b. e is for a held strain, and d for a free crystal. Both change sign in the inverted crystal.", "The values leave out spin–orbit coupling.", "The remaining notes are on the crystal's structure and ground state.", "Tm is calculated as trivalent, with its 4f electrons held in the core, so their moment and levels are left out. Its PAW file is pslibrary's, regenerated with an added f projector that was set by agreement with VASP.", "Tm's empty 4f level may really lie below the conduction band, and narrow the gap.", "r²SCAN+rVV10 puts Cu's and Ag's filled d levels too high, so such a compound's gap is typically 0.6 to 1.1 eV too narrow, and can close.", "The ground state's values with spin–orbit coupling are our DFT code's without it, plus the changes that VASP finds in r²SCAN, since our DFT code can't add it with our PAW files that hold 4f electrons in the core."], "values": {"largest_longitudinal_e_C_per_m2": 0.29, "largest_longitudinal_d_pC_per_N": 3.9, "largest_shear_d_pC_per_N": 13.2, "size_of_hydrostatic_d_pC_per_N": 0.0, "largest_longitudinal_g_mV_m_per_N": 24.6, "largest_thickness_coupling_k2_percent": 0.6, "largest_shear_thickness_coupling_k2_percent": 1.9, "largest_clamped_film_e31f_C_per_m2": 0.54, "largest_harvesting_figure_GPa": 2.0, "e_C_per_m2": {"e14": -0.1, "e36": -0.54}, "d_pC_per_N": {"d14": -3.4, "d36": -13.2}, "elastic_constants_GPa": {"C11": 74.4, "C12": 36.5, "C13": 41.4, "C33": 69.4, "C44": 29.7, "C66": 40.8}}, "structure": {"cell": {"a": 7.041, "c": 4.57}, "sites": [["Ag", "2a", 0, 0, 0], ["Tm", "2c", 0, 0.5, 0.1973], ["Te", "4e", 0.2023, 0.7023, 0.7096]], "relaxed_in": "r²SCAN+rVV10", "starting_structure": "a calculated one from the Materials Project"}, "ground_state": {"method": "r²SCAN+rVV10", "program": "our DFT code", "energy_above_hull_meV_per_atom": 0, "magnetic_order_without_4f_moments": "none"}, "repeats": [{"of": "piezoelectricity", "report": ["VASP relaxed the crystal again, and strained it with its atoms held, for the stress, the forces and the Berry phase in r²SCAN+rVV10. Its vibrations at Γ and Born charges then give the atoms' shifts and what they add. The electronic permittivity, on which k² and g rest in part, is our DFT code's.", "Piezoelectric stress coefficients, with x along a and y in the plane of a and b: e₁₄ = −0.09 and e₃₆ = −0.52 C/m². Strain coefficients, for a free crystal: d₁₄ = −3.1 and d₃₆ = −13.1 pC/N. In the same axes, an inverted copy of the crystal has the opposite signs.", "Elastic constants, with the atoms free and no field: C₁₁ = 74.2, C₁₂ = 36.6, C₁₃ = 41.3, C₃₃ = 69.4, C₄₄ = 29.5 and C₆₆ = 39.8 GPa.", "The longitudinal e is largest in size along (x, y, z) = (0.58, 0.58, 0.58), at −0.27 C/m². Of that, −0.13 comes from the electrons with the atoms held, and −0.14 from the atoms' shifts, to which the vibration at 142 cm⁻¹ (71% Te and 24% Tm, by kinetic energy) gives −0.16.", "A plate's most nearly longitudinal thickness vibration has a coupling k² of up to 0.5%, with the plate's normal along (x, y, z) = (0.55, 0.55, 0.63). Along it, the static permittivity with the cell held is 17.5, and the stiffness against stretching is 94 GPa. A shear thickness vibration's k² is up to 1.7%, with the normal along (x, y, z) = (0.67, 0.00, 0.74). Its motion is along (x, y, z) = (0.00, 1.00, 0.00), with an e of 0.30 C/m² in size and a stiffness at zero field of 34.2 GPa. The static permittivity along that normal is 17.3.", "In a film that its substrate holds in the plane, the transverse coefficient e₃₁,f, which is the charge on its faces for a stretch in the plane, is up to 0.52 C/m² in size, with the film's normal along c. With that normal, e₃₁,f is −0.52 C/m² for a stretch along (x, y, z) = (0.71, 0.71, 0.00), against +0.52 for one across that. Of the −0.52, −0.25 comes from the electrons with the atoms held, and −0.27 from the atoms' shifts, to which the vibration at 116 cm⁻¹ (51% Te and 45% Tm, by kinetic energy) gives −0.19. The harvesting figure e₃₁,f²/ε is up to 1.8 GPa, with the normal along c, where the film's relative permittivity is 16.5.", "In size, the largest longitudinal d is 3.7 pC/N, along (x, y, z) = (0.58, 0.58, 0.58). The largest voltage coefficient g of a plate with electrodes on its faces, which is d over the free crystal's permittivity, both along its normal, is 23.5 mV m/N, along (x, y, z) = (0.57, 0.57, 0.58). The largest shear coefficient of any cut is 13.1 pC/N in size, with the field along c, and the shear in the plane normal to the field. The crystal isn't polar, so an equal pressure on all sides gives no polarisation.", "The f projector that our DFT code uses for Tm was set by agreement with VASP, so the two codes aren't wholly independent here.", "The repeat of the piezoelectricity took the electronic permittivity from our DFT code, so it doesn't test that."], "run_times": {"this_calculation": ["The learned potential PET-OMat, finite-difference Hessian to precondition DFT's relaxation (8 atoms): 13 s on 4 vCPUs (AMD EPYC).", "Our DFT code, r²SCAN+rVV10 finite-difference Γ-point phonons with their ground state (8 atoms, 175 k-points): 3.4 min on 16 vCPUs (AMD EPYC).", "Our DFT code, r²SCAN DFPT permittivity and Born charges with their ground state (8 atoms, 175 k-points, 1,400-point k-mesh for the field's response in a reduced basis): 3.0 min on 16 vCPUs (AMD EPYC)."]}}], "notes_on_the_results": {"notes": ["The longitudinal e is largest in size along (x, y, z) = (0.58, 0.58, 0.58), at −0.29 C/m². Of that, −0.12 comes from the electrons with the atoms held, and −0.17 from the atoms' shifts, to which the vibration at 143 cm⁻¹ (71% Te and 24% Tm, by kinetic energy) gives −0.17.", "A plate's most nearly longitudinal thickness vibration has a coupling k² of up to 0.6%, with the plate's normal along (x, y, z) = (0.55, 0.55, 0.63). Along it, the static permittivity with the cell held is 17.4, and the stiffness against stretching is 94 GPa. A shear thickness vibration's k² is up to 1.9%, with the normal along (x, y, z) = (0.67, 0.00, 0.74). Its motion is along (x, y, z) = (0.00, 1.00, 0.00), with an e of 0.32 C/m² in size and a stiffness at zero field of 34.7 GPa. The static permittivity along that normal is 17.2.", "In a film that its substrate holds in the plane, the transverse coefficient e₃₁,f, which is the charge on its faces for a stretch in the plane, is up to 0.54 C/m² in size, with the film's normal along c. With that normal, e₃₁,f is −0.54 C/m² for a stretch along (x, y, z) = (0.71, 0.71, 0.00), against +0.54 for one across that. Of the −0.54, −0.25 comes from the electrons with the atoms held, and −0.29 from the atoms' shifts, to which the vibration at 117 cm⁻¹ (51% Te and 45% Tm, by kinetic energy) gives −0.19. The harvesting figure e₃₁,f²/ε is up to 2.0 GPa, with the normal along c, where the film's relative permittivity is 16.6.", "In size, the largest longitudinal d is 3.9 pC/N, along (x, y, z) = (0.58, 0.58, 0.58). The largest voltage coefficient g of a plate with electrodes on its faces, which is d over the free crystal's permittivity, both along its normal, is 24.6 mV m/N, along (x, y, z) = (0.58, 0.58, 0.58). The largest shear coefficient of any cut is 13.2 pC/N in size, with the field along c, and the shear in the plane normal to the field. The crystal isn't polar, so an equal pressure on all sides gives no polarisation."]}, "run_times": {"this_property": ["Our DFT code, r²SCAN+rVV10 finite-difference Γ-point phonons with their ground state (8 atoms, 175 k-points): 3.2 min on 16 vCPUs (AMD EPYC).", "Our DFT code, r²SCAN DFPT permittivity and Born charges with their ground state (8 atoms, 175 k-points, 1,400-point k-mesh for the field's response in a reduced basis): 2.9 min on 16 vCPUs (AMD EPYC).", "Our DFT code, r²SCAN+rVV10 single point with Berry-phase polarisation, 5 runs (8 atoms, 200 k-points): 23 to 34 s each on 4 vCPUs (AMD EPYC), summing to 2.4 min.", "Together these used 1.8 vCPU-hours."]}}